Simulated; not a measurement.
{"formula": "TlInSe2", "space_group": "I4/mcm", "property": "relaxed structure and ground state", "method": {"name": "B3LYP", "program": "dft", "in_general": "The crystal is relaxed with density functional theory in a plane-wave PAW code, using B3LYP, a hybrid functional that was fitted to molecules, with a fifth of exact exchange, with spin. DFT starts from a learned potential's guess (PET-MAD or PET-OMat) where that lies near the starting structure, and from the starting structure too where the guess goes far. A few collinear magnetic orders are tried wherever a moment survives, and the relaxation keeps the starting symmetry unless such an order lowers it. All this is at 0 K, for perfectly ordered crystals, without zero-point energy, spin–orbit coupling, a Hubbard U or long-range dispersion forces. Here r²SCAN relaxes each crystal first and searches its magnetic orders. B3LYP then relaxes it again on a coarser k-mesh, and its energy is corrected to the usual mesh by the change that r²SCAN shows between the two. In HSE06, where we tested it, that leaves an error of about 2 meV per atom in an insulator, and up to 20 in a metal. Where both functionals give a crystal no moments and a gap of over 0.15 eV, and r²SCAN shows that the coarser mesh displaces its structure, that is corrected in the same way.", "caveats": ["Spin–orbit coupling, which is left out, may narrow this gap. In our tests on 202 insulators with thallium, pooled over methods from PBE and r²SCAN to hybrids and G₀W₀, it took 0.15 eV off the gap in the median, and up to 1.0."]}, "values": {"volume_Å3_per_atom": 31.94, "density_g_per_cm3": 6.2, "formation_energy_eV_per_atom": -0.655, "band_gap_eV": 1.89, "least_direct_gap_eV": 1.89, "magnetic_order": "none"}, "structure": {"cell": {"a": 8.506, "c": 7.063}, "sites": [["Tl", "4a", 0, 0, 0.25], ["In", "4b", 0, 0.5, 0.25], ["Se", "8h", 0.164, 0.664, 0]], "relaxed_in": "B3LYP", "starting_structure": "a measured one from the Crystallography Open Database", "before_relaxation": {"space_group": "I4/mcm", "cell": {"a": 8.064, "c": 6.833}, "sites": [["Tl", "4a", 0, 0, 0.25], ["In", "4b", 0, 0.5, 0.25], ["Se", "8h", 0.174, 0.674, 0]]}}, "measured": ["Measured at an unlisted temperature: a = 8.064 Å and c = 6.833 Å (Banys et al., Materials Letters 9, 269, 1990; COD 1537727). The relaxed volume is 15.0% larger. In the measured cell, the relaxed fractional coordinates put every atom within 0.12 Å of its measured place."], "notes_on_the_results": {"notes": ["Relaxed TlInSe₂: space group I4/mcm, 8 atoms in the primitive cell, 31.94 Å³ per atom, 6.20 g/cm³", "Neighbours: Tl has 2 Tl at 3.53 Å (180° apart). In has 4 Se at 2.65 Å [InSe₄ tetrahedron, angles 96 to 116°]. Se has 2 In at 2.65 Å (84° apart). The shortest In–In distance is 3.53 Å.", "The strongest bonds, judged by their lengths, form chains, and the shortest contact between those is Tl–Se at 3.64 Å.", "Formation energy: −0.655 eV per atom, from hcp Tl (space group P6_3/mmc), tetragonal In (space group I4/mmm) and trigonal Se (space group P3_121).", "Magnetism: no moments.", "r²SCAN had relaxed the crystal to 28.85 Å³ per atom.", "Band gap (B3LYP): 1.89 eV, direct, at the zone-boundary point k = (1, 0, 0). Spin–orbit coupling, which is left out, may narrow this gap. In our tests on 202 insulators with thallium, pooled over methods from PBE and r²SCAN to hybrids and G₀W₀, it took 0.15 eV off the gap in the median, and up to 1.0. On this structure r²SCAN's gap is 1.23 eV, and direct. Here k is in the reciprocal axes of the conventional cell."]}, "run_times": {"this_calculation": ["r²SCAN single point, 3 runs (8 atoms): from 8 s (3×3×3 k-mesh) to 22 s (6×6×6 k-mesh) on 4 vCPUs, summing to 48 s.", "r²SCAN relaxation, 2 runs (8 atoms, 6 steps): 27 s (45 k-points) and 71 s (192 k-points) on 4 vCPUs (Intel Xeon).", "B3LYP relaxation (8 atoms, 3×3×3 k-mesh, 7 steps): 1.8 min on 16 vCPUs (AMD EPYC).", "r²SCAN single point with band energies, 2 runs (8 atoms, 32 k-points): 6 s (bands at 3 k-points) and 19 s (bands at 36 k-points) on 4 vCPUs (Intel Xeon).", "B3LYP single point (8 atoms, 4×4×4 k-mesh): 23 s on 16 vCPUs (AMD EPYC).", "Together these used 47 vCPU-minutes."]}}